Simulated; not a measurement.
{"formula": "CaZnBi2", "space_group": "P4/nmm", "property": "relaxed structure and formation energy", "method": {"name": "r²SCAN+rVV10", "program": "our DFT code"}, "notes": ["The values with spin–orbit coupling rest on a further run, with no atom moved. All the others leave it out. In our tests on six compounds, our DFT code and VASP differed by 0.01 eV per atom on average in the coupling's effect on the formation energy.", "The hull is built from a list of measured and predicted phases of these elements, in the same method. Most of those were relaxed by a learned potential and then loosely by DFT, which in a few left the potential's cell as it was.", "Without spin–orbit coupling, which lowers free atoms of Tl, Pb, Bi and Po, the cohesive energy is too high.", "A label such as Bi1 counts that element's sites, in the structure's order.", "The formation energy is relative to fcc Ca, hcp Zn and rhombohedral Bi."], "values": {"formation_energy_eV_per_atom": -0.465, "energy_above_hull_meV_per_atom": 39, "cohesive_energy_eV_per_atom": 2.71, "band_gap_eV": 0.0, "states_at_fermi_level_per_eV_per_atom": null, "unenhanced_sommerfeld_coefficient_mJ_per_K2_per_mol_of_atoms": null, "density_g_per_cm3": 8.03, "volume_Å3_per_atom": 27.06, "magnetic_order": "none", "formation_energy_with_spin_orbit_eV_per_atom": -0.447, "band_gap_with_spin_orbit_eV": 0.0, "states_at_fermi_level_with_spin_orbit_per_eV_per_atom": null, "dimensions_of_bonding": 3, "is_polar": false, "nearest_neighbours_Å": {"Zn–Bi": 2.86, "Bi–Bi": 3.16, "Ca–Bi": 3.33}, "neighbours": {"Ca": "8 Bi (4 at 3.33 and 4 at 3.42 Å) and 4 Zn at 3.60 Å [distorted cuboctahedron]", "Zn": "4 Bi at 2.86 Å, 4 Zn at 3.16 Å and 4 Ca at 3.60 Å", "Bi1": "4 Bi at 3.16 Å and 4 Ca at 3.42 Å", "Bi2": "4 Zn at 2.86 Å and 4 Ca at 3.33 Å"}, "lowest_mixture_of_other_formulas": [{"formula": "Ca9Zn4Bi9", "space_group": "Pbam", "share_of_atoms": 0.584, "formation_energy_eV_per_atom": -0.812, "structure_is_from": "the Materials Project"}, {"formula": "Bi", "share_of_atoms": 0.261}, {"formula": "Ca4Zn51", "space_group": "R-3", "share_of_atoms": 0.155, "formation_energy_eV_per_atom": -0.193, "structure_is_from": "the Materials Project"}], "energy_above_that_mixture_meV_per_atom": 39}, "structure": {"origin_choice": 2, "cell": {"a": 4.476, "c": 10.808}, "sites": [["Ca", "2c", 0.25, 0.25, 0.2612], ["Zn", "2a", 0.75, 0.25, 0], ["Bi", "2b", 0.75, 0.25, 0.5], ["Bi", "2c", 0.25, 0.25, 0.835]], "relaxed_in": "r²SCAN+rVV10", "before_relaxation": {"source": "a calculated one from the Alexandria database", "space_group": "P4/nmm", "origin_choice": 2, "cell": {"a": 4.646, "c": 10.228}, "sites": [["Ca", "2c", 0.25, 0.25, 0.2466], ["Zn", "2a", 0.75, 0.25, 0], ["Bi", "2b", 0.75, 0.25, 0.5], ["Bi", "2c", 0.25, 0.25, 0.8225]]}}, "notes_on_the_results": {"notes": ["DFT reaches this structure both by itself and after a learned potential has taken the relaxation's first steps. No distortion of lower symmetry was looked for, except any that an order of spins or orbitals brings, so the crystal may be unstable against one.", "Another structure of this formula, one built by analogy with a form of BaZnBi₂, in space group I4/mmm, lies 5 meV per atom above the crystal, which counts as a tie, and has nearly the same volume.", "No moments survive from a start with parallel spins.", "It has no gap, as the valence and conduction bands overlap, by at least 0.43 eV.", "With spin–orbit coupling it has no gap, as the valence and conduction bands overlap by at least 0.34 eV. Without it there is none, as they overlap by at least 0.43 eV. The two overlaps come from different k-points, so a change in them needn't all be the coupling's.", "No value is given for the states at the Fermi level or the Sommerfeld coefficient, since the k-mesh may be too coarse for them."], "on_the_method": {"known_error": "On compounds with a large volume per atom in our tests, it missed measured formation enthalpies by 0.06 eV per atom and volumes by 1.7% on average. Its competing phases and elements may have used any of our builds. Put on one zero, their energies agreed within 0.13 meV per atom in nine of ten, but about one magnetic run in fifty ended in another state."}}, "run_times": {"relaxation_and_ground_state": ["The learned potential PET-MAD, first guess at the structure, which DFT may not use (8 atoms): 13 s on 4 vCPUs (Intel Xeon).", "Our DFT code, r²SCAN+rVV10 single point, 5 runs (8 atoms): from 6 s (144 k-points, light settings) to 13 s (144 k-points, spin-polarised, light settings) on 4 vCPUs, summing to 52 s.", "Our DFT code, r²SCAN+rVV10 relaxation (8 atoms, 192 k-points, 6 steps): 10 s on 16 vCPUs (AMD EPYC).", "Our DFT code, r²SCAN+rVV10 relaxation, 2 runs (8 atoms): 10 s (72 k-points, 2 steps) and 20 s (64 k-points, 6 steps) on 4 vCPUs (Intel Xeon).", "Our DFT code, r²SCAN+rVV10 single point with band energies, 2 runs (8 atoms, 196 k-points): 5 s (bands at 121 k-points) and 9 s (bands at 338 k-points) on 16 vCPUs (AMD EPYC).", "Our DFT code, r²SCAN+rVV10 single point with band energies, 2 runs (8 atoms, 196 k-points): 11 s (bands at 24 k-points) and 14 s (bands at 43 k-points) on 4 vCPUs (AMD EPYC).", "Our DFT code, r²SCAN+rVV10 single point with density of states (8 atoms, 147 k-points, 1,176-point k-mesh for the density of states): 8 s on 16 vCPUs (AMD EPYC).", "Our DFT code, r²SCAN+rVV10+SOC single point with density of states (8 atoms, 147 k-points, 1,176-point k-mesh for the density of states): 20 s on 16 vCPUs (AMD EPYC).", "Our DFT code, r²SCAN+rVV10+SOC single point with band energies (8 atoms, 147 k-points, bands at 12 k-points): 8 s on 16 vCPUs (AMD EPYC).", "Together these used 24 vCPU-minutes."]}}